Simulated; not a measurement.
{"formula": "Mg14ZnVO16", "space_group": "P4/mmm", "property": "orbital make-up of the electronic states", "method": {"name": "r²SCAN+U (U = 1 eV on V), with Löwdin's projections of the states", "program": "our DFT code", "known_error": "In our tests on eleven compounds of Cr to Ni, VASP's U, which acts on other orbitals than our DFT code's, gave the d states 1 to 9 points more of the valence edge, in one made the lowest empty state another band's, and moved the d states' centre up by up to 0.4 eV and the anion's p down by up to 0.6 in the five where those were compared, while another choice of orbitals often changes a share by 10 to 60% of itself."}, "notes": ["Our DFT code projects the states on free atoms' orbitals, made orthogonal by Löwdin's method, and our own script averages over energy, so counts and shares are approximate.", "A shell's centre is the mean energy of the middle 80% of its filled states, over all its element's atoms, and its marks are the means around their 10% and 90% points. Its count includes its share of the bonds, so a formally empty shell has one too.", "What a shell has below the lowest energy that is counted, as in the 2s bands of N, O and F, is left out, so its count can be short.", "In our tests against measurement (in arXiv:1505.05245 and arXiv:2007.11150), r²SCAN put the d states of Zn and Cd 1.6 to 3.2 eV too high.", "Energies are from the valence-band top, and states are counted down to −12 eV, or −17 for Zn 3d. A shell may have gaps between its marks, so its centre is a mean and needn't be a level. Weight in a distant band can pull a mark far out, and the centre too.", "The U lowers the filled states of the shell that it acts on and raises the empty ones, so these figures depend on its size.", "The shares of the highest filled and the lowest empty state are means over any states that are degenerate with them. Those within 0.3 eV can differ, since a flatter band nearby can outweigh that state.", "The remaining notes are on the crystal's structure and ground state.", "In our tests on oxides, the gap in r²SCAN with a U missed measured ones by 0.5 eV on average, and was about as often too wide as too narrow.", "r²SCAN+U can choose the wrong magnetic order, or give one to a crystal that really has none."], "caution": "Some of these results are doubtful; see the notes after them.", "values": {"filled_shells": {"Zn 3d": {"electrons_per_atom": 9.9, "centre_eV": -7.02, "lower_mark_eV": -7.8, "upper_mark_eV": -4.7}, "V 3d": {"electrons_per_atom": 3.6, "centre_eV": -1.1, "lower_mark_eV": -5.9, "upper_mark_eV": 0.0}, "O 2p": {"electrons_per_atom": 5.5, "centre_eV": -4.95, "lower_mark_eV": -7.0, "upper_mark_eV": -3.6}}, "shares_within_0.3_eV_of_the_valence_band_top_percent": {"V 3d": 86, "O 2p": 12, "the rest": 2}, "shares_within_0.3_eV_of_the_conduction_band_bottom_percent": {"O 2p": 6, "the rest": 93}, "shares_of_the_highest_filled_state_percent": {"V 3d": 86, "O 2p": 13, "the rest": 2}, "shares_of_the_lowest_empty_state_percent": {"O 2p": 3, "the rest": 97}}, "structure": {"cell": {"a": 8.436, "c": 4.22}, "sites": [["Mg", "2e", 0, 0.5, 0.5], ["Mg", "4k", 0.2494, 0.2494, 0.5], ["Mg", "4l", 0.2499, 0, 0], ["Mg", "4n", 0.249, 0.5, 0], ["Zn", "1b", 0, 0, 0.5], ["V", "1d", 0.5, 0.5, 0.5], ["O", "1a", 0, 0, 0], ["O", "1c", 0.5, 0.5, 0], ["O", "2f", 0, 0.5, 0], ["O", "4j", 0.2499, 0.2499, 0], ["O", "4m", 0.2525, 0, 0.5], ["O", "4o", 0.2454, 0.5, 0.5]], "relaxed_in": "r²SCAN+U (U = 1 eV on V)", "starting_structure": "a calculated one from the Materials Project"}, "ground_state": {"method": "r²SCAN+U", "program": "our DFT code", "energy_above_hull_meV_per_atom": 25, "magnetic_order": "antiferromagnetic"}, "notes_on_the_results": {"notes": ["The rest of the states lies in shells that aren't named, such as most elements' outer s, or in no orbital, as between the atoms. At the conduction-band bottom it is so large that the named shells are a poor description. Most metals' empty p shells aren't projected on, so their neighbours' counts and shares take in part of that weight."]}, "run_times": {"this_property": ["Our DFT code, r²SCAN+U single point with density of states (64 atoms, 48 k-points, 448-point k-mesh for the density of states, spin-polarised): 3.4 min on 16 vCPUs (AMD EPYC)."]}}